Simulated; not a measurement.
{"formula": "Ba2GaTe", "space_group": "Cmcm", "property": "electric field gradients and quadrupole couplings", "method": {"name": "r²SCAN+rVV10", "program": "dft", "known_error": "In our tests on 74 crystals, none a known magnet or with a U, 83 quadrupole couplings lay typically 10% from the measured ones, but small ones can be far off, and in four salts with nearly degenerate d orbitals Fe's Mössbauer splittings were mostly 1.6 to 3 times too large."}, "notes": ["The gradients are for atoms at rest. Vzz is the tensor's principal value of largest size. A coupling is the size of eQVzz/h, for the isotope's tabulated quadrupole moment Q (Stone, IAEA, INDC(NDS)-0833, 2021). A site's number counts its element's sites in the structure's order.", "Spin–orbit coupling is left out, which can move the gradients at and beside Te. In our tests it moved some heavy elements' by next to nothing, and Bi's in Bi₂Se₃ by over half.", "The gradients are those of the magnetic state, whose order, uneven filling of the orbitals or slight distortion can give a site a gradient or an asymmetry that the structure's symmetry forbids. Where it makes a site's atoms differ, the largest is given. An NQR line leaves out the hyperfine field of that order, which would split it.", "The remaining notes are on the crystal's structure and ground state.", "r²SCAN+rVV10 can give a metal moments that are too large, or that the real one lacks, and can choose the wrong order."], "caution": "Some of these results are doubtful; see the notes after them.", "values": {"sites": {"Ba1": {"Vzz_1e21_V_per_m2": 1.95, "asymmetry": 0.65, "isotope": "137Ba", "quadrupole_coupling_size_MHz": 11.1, "highest_NQR_line_MHz": 5.94}, "Ba2": {"Vzz_1e21_V_per_m2": 5.1, "asymmetry": 0.24, "isotope": "137Ba", "quadrupole_coupling_size_MHz": 29.1, "highest_NQR_line_MHz": 14.7}, "Ga": {"Vzz_1e21_V_per_m2": 4.58, "asymmetry": 0.52, "Vzz_axis": "along a", "isotope": "69Ga", "quadrupole_coupling_size_MHz": 18.9, "highest_NQR_line_MHz": 9.88}, "Te": {"Vzz_1e21_V_per_m2": 1.9, "asymmetry": 0.73}}}, "structure": {"cell": {"a": 4.91, "b": 27.422, "c": 4.785}, "sites": [["Ba", "4c", 0, 0.0633, 0.25], ["Ba", "4c", 0, 0.3172, 0.25], ["Ga", "4c", 0, 0.4705, 0.25], ["Te", "4c", 0, 0.1897, 0.25]], "relaxed_in": "r²SCAN+rVV10", "starting_structure": "a calculated one from the Alexandria database"}, "ground_state": {"method": "r²SCAN+rVV10", "program": "dft", "energy_above_hull_meV_per_atom": 67, "magnetic_order": "antiferromagnetic"}, "notes_on_the_results": {"notes": ["By Löwdin's projections, Ga's p orbital along the axis of Vzz holds 0.67 electrons, and the two across it 0.77 each on average. These counts move charge from anions to cations, so they compare only between sites with like neighbours, and to about 0.03 electron. In our tests an imbalance of under 0.2 electron followed the gradient poorly.", "At Ba1, Ba2 and Te, a coarser mesh of k-points may change the gradient by up to a quarter, or by 0.04 × 10²¹ V/m² where it is small.", "The remaining notes are on the crystal's structure and ground state.", "Against the structure on which the magnetic orders were first compared, the lowest one's relaxation strains the crystal by up to 2.6% and shifts atoms by up to 0.10 Å.", "The ground state's bands, in r²SCAN+rVV10, touch or overlap only slightly, and that functional can close a real gap."]}, "run_times": {"this_property": ["r²SCAN+rVV10 single point with electric field gradients, 2 runs (16 atoms, spin-polarised): 96 s (140 k-points) and 3.0 min (320 k-points) on 16 vCPUs (AMD EPYC).", "r²SCAN+rVV10 single point (16 atoms, 140 k-points, spin-polarised): 2.0 min on 16 vCPUs (AMD EPYC).", "Together these used 1.7 vCPU-hours."]}}